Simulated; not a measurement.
{"series": "recombinative desorption, as the site's atoms change (reaction: CH₃* + H* → CH₄(g); crystal: Ge; face: (111)-2×2 with adatoms; cover of the other sites: none; site: an adatom and the nearest rest atom)", "what_changes": "the site's atoms", "about": "These values are gathered from the members' own records, and the series may have further members that aren't given here. A pair of members is compared in the methods that have both. The methods disagree on it if two put it in opposite orders, each by more than any stated margin, and it's otherwise too close to tell if one is within that margin. Signs are counted likewise. A percentage is null where the mean size is within the margin. Agreement between methods doesn't show that they're right.", "quantities": [{"quantity": "the barrier from the lowest earlier minimum on the surface to the saddle, in eV", "methods_and_checks": ["Plane-wave PAW DFT on slabs in the DFT code, with no zero-point terms. A learned potential proposed the structures, r²SCAN+rVV10 converged them, and any other method is a single point on those. This sort of step missed our check against measurements. Against 6 measured barriers to the desorption of H₂ from Si, Ge and diamond, and of HCl and HBr from Ge, with zero-point terms added and the lowest of our mechanisms for each, r²SCAN+rVV10 was off by 0.33 eV on average (15% of their mean size), and too high in 4. On the same structures the error was 0.34 eV (15%) in HSE06-D3(BJ), 0.43 eV (19%) in rev-vdW-DF2, 0.49 eV (21%) in RPBE. Of 8 differences over 0.3 eV between those cases, r²SCAN+rVV10 had the right sign in 8, and was off by 0.63 eV (39%) on average. Most of the references rest on desorption peaks with an assumed prefactor, and are uncertain by about 15%. The largest misses, on diamond, are each for one mechanism. RPBE has no dispersion term, so can put a state that dispersion binds, as it does a large adsorbed molecule, far too high. The methods' agreement is therefore also counted without it."], "members": [{"member": "at an adatom and the nearest rest atom (Ge–CH₃ and Ge–H)", "r²SCAN+rVV10": 2.3, "HSE06-D3(BJ)": 2.43, "rev-vdW-DF2": 1.99, "RPBE": 2.22}, {"member": "at an adatom and the nearest rest atom (Ge–CH₃ and Sn–H)", "r²SCAN+rVV10": 2.12, "HSE06-D3(BJ)": 2.28, "rev-vdW-DF2": 1.83, "RPBE": 2.04}], "agreement": {"margin": 0.03, "all methods but RPBE": {"on_each_member's_sign": {"agree": 2, "disagree": 0}, "on_each_pair's_order": {"agree": 1, "disagree": 0}}, "all methods": {"on_each_member's_sign": {"agree": 2, "disagree": 0}, "on_each_pair's_order": {"agree": 1, "disagree": 0}}, "HSE06-D3(BJ) against r²SCAN+rVV10": {"on_each_member's_sign": {"agree": 2, "disagree": 0}, "on_each_pair's_order": {"agree": 1, "disagree": 0}, "mean_difference": 0.145, "mean_absolute_difference_as_percent_of_the_mean_size": 6.6, "mean_absolute_difference_in_changes_between_members_as_percent_of_their_mean_size": 16.7}, "rev-vdW-DF2 against r²SCAN+rVV10": {"on_each_member's_sign": {"agree": 2, "disagree": 0}, "on_each_pair's_order": {"agree": 1, "disagree": 0}, "mean_difference": -0.3, "mean_absolute_difference_as_percent_of_the_mean_size": 13.6, "mean_absolute_difference_in_changes_between_members_as_percent_of_their_mean_size": 11.1}, "RPBE against r²SCAN+rVV10": {"on_each_member's_sign": {"agree": 2, "disagree": 0}, "on_each_pair's_order": {"agree": 1, "disagree": 0}, "mean_difference": -0.08, "mean_absolute_difference_as_percent_of_the_mean_size": 3.6, "mean_absolute_difference_in_changes_between_members_as_percent_of_their_mean_size": 0.0}}}, {"quantity": "the largest rise on the whole way from the reactants to the products, any desorption included, in eV", "methods_and_checks": ["Plane-wave PAW DFT on slabs in the DFT code, with no zero-point terms. A learned potential proposed the structures, r²SCAN+rVV10 converged them, and any other method is a single point on those. This sort of step missed our check against measurements. Against 6 measured barriers to the desorption of H₂ from Si, Ge and diamond, and of HCl and HBr from Ge, with zero-point terms added and the lowest of our mechanisms for each, r²SCAN+rVV10 was off by 0.33 eV on average (15% of their mean size), and too high in 4. On the same structures the error was 0.34 eV (15%) in HSE06-D3(BJ), 0.43 eV (19%) in rev-vdW-DF2, 0.49 eV (21%) in RPBE. Of 8 differences over 0.3 eV between those cases, r²SCAN+rVV10 had the right sign in 8, and was off by 0.63 eV (39%) on average. Most of the references rest on desorption peaks with an assumed prefactor, and are uncertain by about 15%. The largest misses, on diamond, are each for one mechanism. RPBE has no dispersion term, so can put a state that dispersion binds, as it does a large adsorbed molecule, far too high. The methods' agreement is therefore also counted without it."], "members": [{"member": "at an adatom and the nearest rest atom (Ge–CH₃ and Ge–H)", "r²SCAN+rVV10": 2.3, "HSE06-D3(BJ)": 2.43, "rev-vdW-DF2": 1.99, "RPBE": 2.22}, {"member": "at an adatom and the nearest rest atom (Ge–CH₃ and Sn–H)", "r²SCAN+rVV10": 2.12, "HSE06-D3(BJ)": 2.28, "rev-vdW-DF2": 1.83, "RPBE": 2.04}], "agreement": {"margin": 0.03, "all methods but RPBE": {"on_each_member's_sign": {"agree": 2, "disagree": 0}, "on_each_pair's_order": {"agree": 1, "disagree": 0}}, "all methods": {"on_each_member's_sign": {"agree": 2, "disagree": 0}, "on_each_pair's_order": {"agree": 1, "disagree": 0}}, "HSE06-D3(BJ) against r²SCAN+rVV10": {"on_each_member's_sign": {"agree": 2, "disagree": 0}, "on_each_pair's_order": {"agree": 1, "disagree": 0}, "mean_difference": 0.145, "mean_absolute_difference_as_percent_of_the_mean_size": 6.6, "mean_absolute_difference_in_changes_between_members_as_percent_of_their_mean_size": 16.7}, "rev-vdW-DF2 against r²SCAN+rVV10": {"on_each_member's_sign": {"agree": 2, "disagree": 0}, "on_each_pair's_order": {"agree": 1, "disagree": 0}, "mean_difference": -0.3, "mean_absolute_difference_as_percent_of_the_mean_size": 13.6, "mean_absolute_difference_in_changes_between_members_as_percent_of_their_mean_size": 11.1}, "RPBE against r²SCAN+rVV10": {"on_each_member's_sign": {"agree": 2, "disagree": 0}, "on_each_pair's_order": {"agree": 1, "disagree": 0}, "mean_difference": -0.08, "mean_absolute_difference_as_percent_of_the_mean_size": 3.6, "mean_absolute_difference_in_changes_between_members_as_percent_of_their_mean_size": 0.0}}}, {"quantity": "the reaction energy, in eV", "methods_and_checks": ["Plane-wave PAW DFT on slabs in the DFT code, with no zero-point terms. A learned potential proposed the structures, r²SCAN+rVV10 converged them, and any other method is a single point on those. This sort of step missed our check against measurements. Against 6 measured barriers to the desorption of H₂ from Si, Ge and diamond, and of HCl and HBr from Ge, with zero-point terms added and the lowest of our mechanisms for each, r²SCAN+rVV10 was off by 0.33 eV on average (15% of their mean size), and too high in 4. On the same structures the error was 0.34 eV (15%) in HSE06-D3(BJ), 0.43 eV (19%) in rev-vdW-DF2, 0.49 eV (21%) in RPBE. Of 8 differences over 0.3 eV between those cases, r²SCAN+rVV10 had the right sign in 8, and was off by 0.63 eV (39%) on average. Most of the references rest on desorption peaks with an assumed prefactor, and are uncertain by about 15%. The largest misses, on diamond, are each for one mechanism. RPBE has no dispersion term, so can put a state that dispersion binds, as it does a large adsorbed molecule, far too high. The methods' agreement is therefore also counted without it."], "members": [{"member": "at an adatom and the nearest rest atom (Ge–CH₃ and Ge–H)", "r²SCAN+rVV10": 0.27, "HSE06-D3(BJ)": 0.35, "rev-vdW-DF2": -0.08, "RPBE": -0.25}, {"member": "at an adatom and the nearest rest atom (Ge–CH₃ and Sn–H)", "r²SCAN+rVV10": -0.15, "HSE06-D3(BJ)": -0.07, "rev-vdW-DF2": -0.48, "RPBE": -0.66}], "agreement": {"margin": 0.03, "all methods but RPBE": {"on_each_member's_sign": {"agree": 1, "disagree": 1}, "on_each_pair's_order": {"agree": 1, "disagree": 0}}, "all methods": {"on_each_member's_sign": {"agree": 1, "disagree": 1}, "on_each_pair's_order": {"agree": 1, "disagree": 0}}, "HSE06-D3(BJ) against r²SCAN+rVV10": {"on_each_member's_sign": {"agree": 2, "disagree": 0}, "on_each_pair's_order": {"agree": 1, "disagree": 0}, "mean_difference": 0.08, "mean_absolute_difference_as_percent_of_the_mean_size": 38.1, "mean_absolute_difference_in_changes_between_members_as_percent_of_their_mean_size": 0.0}, "rev-vdW-DF2 against r²SCAN+rVV10": {"on_each_member's_sign": {"agree": 1, "disagree": 1}, "on_each_pair's_order": {"agree": 1, "disagree": 0}, "mean_difference": -0.34, "mean_absolute_difference_as_percent_of_the_mean_size": 161.9, "mean_absolute_difference_in_changes_between_members_as_percent_of_their_mean_size": 4.8}, "RPBE against r²SCAN+rVV10": {"on_each_member's_sign": {"agree": 1, "disagree": 1}, "on_each_pair's_order": {"agree": 1, "disagree": 0}, "mean_difference": -0.515, "mean_absolute_difference_as_percent_of_the_mean_size": 245.2, "mean_absolute_difference_in_changes_between_members_as_percent_of_their_mean_size": 2.4}}}]}